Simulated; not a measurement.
{"formula": "In2Cr3O8", "space_group": "C2/m", "property": "Bader charges", "method": {"name": "r²SCAN+U (U = 1 eV on Cr), with Bader's analysis of the density", "program": "our DFT code", "known_error": "In our tests on over 100 crystals, our DFT code's and VASP's mean charges of an element differed by 0.01 e in the median, and by about 0.3 e at most, in perchlorates, where our DFT code's match a calculation with all the electrons."}, "notes": ["Sites are numbered by element in the order of the structure's list, and are given only where an element's atoms differ by 0.05 e or more.", "A Bader charge is not an oxidation state: in a salt it's usually smaller, and in an alloy it also counts how the atoms share the space.", "Our own script averages the atoms' charges, and gives any maximum of the density on a bond between two like atoms of a non-metal or metalloid to those atoms.", "Electrons between the atoms, as in an electride, count as an atom's unless the density has a maximum there.", "The remaining notes are on the crystal's structure and ground state.", "r²SCAN+U can choose the wrong magnetic order, or give one to a crystal that really has none."], "caution": "The crystal's structure or ground state is in some doubt; see the notes after the results.", "values": {"mean_charges_e": {"In": 2.0, "Cr": 1.93, "O": -1.22}, "charges_of_unlike_sites_e": {"Cr1": 1.88, "Cr2": 1.95, "O1": -1.25, "O2": -1.15, "O3": -1.25}, "mean_basin_volumes_Å3": {"In": 12.7, "Cr": 7.3, "O": 12.2}}, "structure": {"cell": {"a": 10.595, "b": 5.896, "c": 4.946, "beta": 110.06}, "sites": [["In", "4i", 0.2767, 0, 0.8383], ["Cr", "2a", 0, 0, 0], ["Cr", "4h", 0, 0.2578, 0.5], ["O", "4i", 0.1049, 0, 0.4177], ["O", "4i", 0.3988, 0, 0.5769], ["O", "8j", 0.1164, 0.2244, 0.9008]], "relaxed_in": "r²SCAN+U (U = 1 eV on Cr)", "starting_structure": "a calculated one from the Alexandria database"}, "ground_state": {"method": "r²SCAN+U", "program": "our DFT code", "energy_above_hull_meV_per_atom": 25, "magnetic_order": "antiferromagnetic", "kind_of_order_is_decided_in_this_method": false}, "notes_on_the_results": {"notes": ["The remaining notes are on the crystal's structure and ground state.", "The magnetic order is undecided, since the lowest states are too close to rank with confidence.", "The crystal comes out as a metal with its U, which suits insulators: a U favours moments, and an order of charges or orbitals that would open a gap can be missed."]}, "run_times": {"this_property": ["Our DFT code, r²SCAN+U single point with Bader charges (26 atoms, 360 k-points, spin-polarised): 2.0 min on 16 vCPUs (AMD EPYC)."]}}